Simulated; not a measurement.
{"material": "amorphous Sb₂₁S₆₅Te₁₄", "nominal_atomic_percent": {"S": 65.0, "Sb": 21.0, "Te": 14.0}, "how_its_cells_were_made": "A learned potential (a NEP) cooled 6 melts of about 100 atoms (starting temperature 1200 K) at 0.7 K/ps, under 0.3 GPa, and another, PET-MAD, annealed them. VASP, in r²SCAN+rVV10 without spin, then relaxed each glass's atoms and volume at 0 K. The melts were cooled under a load, which was chosen to bring six trial glasses near their measured densities. So fast a quench leaves more disorder than a real glass has, and the composition may really crystallise or unmix.", "cell": "Number 4 of 6. One cell's values scatter about the glass's.", "atoms_in_the_cell": {"S": 67, "Sb": 22, "Te": 14}, "structure": {"method": "A learned potential's quench, last relaxed in r²SCAN+rVV10 by our DFT code.", "cubic_cell_side_angstrom": 14.309, "positions_angstrom": {"S": [[8.76, 9.79, 1.06], [6.56, 2.78, 5.6], [9.45, 0.57, 13.6], [2.15, 1.69, 6.37], [9.36, 4.63, 6.95], [7.61, 0.86, 2.63], [10.02, 12.49, 2.99], [12.19, 3.5, 1.92], [1.58, 3.7, 2.06], [0.89, 14.04, 0.02], [8.54, 12.68, 6.35], [11.55, 1.97, 8.29], [5.45, 9.3, 14.05], [5.66, 13.15, 9.34], [12.05, 12.21, 13.9], [4.1, 2.04, 9.68], [5.76, 2.0, 2.39], [4.48, 0.68, 1.65], [4.74, 5.31, 9.86], [2.93, 6.92, 12.44], [10.23, 13.45, 10.72], [9.38, 5.41, 3.74], [1.12, 6.99, 7.6], [0.4, 10.51, 12.1], [14.04, 1.15, 3.24], [7.13, 3.7, 11.84], [2.55, 11.45, 9.02], [3.08, 11.82, 1.65], [12.38, 5.12, 8.12], [7.92, 5.74, 0.6], [10.66, 3.81, 13.62], [14.11, 12.24, 3.04], [8.17, 1.65, 8.75], [3.35, 12.67, 5.12], [7.01, 7.24, 11.68], [9.03, 2.31, 2.53], [4.16, 7.49, 6.03], [5.54, 10.97, 6.6], [13.43, 13.12, 8.72], [6.21, 12.0, 2.93], [10.29, 5.29, 12.24], [2.84, 3.06, 13.04], [5.77, 7.19, 2.73], [13.37, 2.03, 7.32], [0.59, 7.28, 5.61], [10.57, 4.85, 5.32], [1.1, 4.05, 10.03], [14.26, 5.23, 13.46], [11.08, 9.68, 12.1], [6.86, 7.84, 8.29], [3.55, 11.84, 12.24], [11.97, 13.93, 5.43], [2.67, 7.42, 1.54], [10.28, 7.13, 9.53], [12.83, 2.61, 3.66], [1.76, 5.96, 4.53], [11.04, 8.7, 4.04], [14.07, 8.68, 2.68], [7.22, 11.73, 12.11], [13.73, 10.62, 6.09], [5.28, 0.62, 12.86], [11.35, 7.12, 0.87], [12.93, 1.07, 12.01], [10.88, 10.56, 8.55], [4.19, 6.12, 1.79], [13.66, 7.2, 10.89], [3.3, 1.94, 4.71]], "Sb": [[5.91, 12.99, 5.23], [13.27, 4.8, 11.26], [10.69, 11.84, 5.24], [11.05, 13.74, 8.39], [9.45, 7.24, 13.64], [10.51, 1.48, 11.56], [12.53, 11.64, 11.54], [5.4, 11.81, 13.89], [6.09, 5.51, 13.2], [11.25, 9.45, 1.63], [3.11, 0.96, 11.73], [0.84, 11.71, 0.76], [12.75, 7.53, 8.64], [3.05, 8.94, 13.87], [0.62, 2.99, 14.15], [12.74, 0.22, 0.02], [4.74, 11.03, 10.25], [8.48, 2.77, 0.06], [7.26, 5.44, 10.02], [6.98, 14.03, 11.24], [14.12, 13.13, 6.37], [8.26, 10.73, 3.25]], "Te": [[8.74, 2.24, 6.64], [4.9, 8.87, 4.15], [2.75, 14.15, 3.35], [0.76, 10.23, 4.05], [3.54, 7.43, 10.17], [7.86, 10.43, 7.26], [14.21, 4.97, 3.13], [3.63, 0.41, 7.96], [6.32, 6.5, 6.45], [8.89, 7.7, 4.31], [5.41, 3.94, 7.41], [1.19, 9.71, 9.96], [9.68, 9.36, 10.15], [0.29, 4.26, 7.8]]}}, "density": {"method": "The volume that VASP's r²SCAN+rVV10 gave after the learned potential's quench.", "known_error": "It was about 4% under the measured density in 32 chalcogenide glasses and films.", "g_per_cm3": 3.75}, "thermal_conductivity": {"method": "Calculated by the harmonic theory of Allen and Feldman, in r²SCAN+rVV10 without spin, by our plane-wave PAW DFT code. That relaxed the cell's atoms again at its volume, to 0.003 eV/Å, and found its force constants by perturbation theory, at 300 eV and Γ. They were interpolated to 4×4×4 wavevectors, with the long-ranged forces of the Born charges. A mode's diffusivity sums its couplings to the others by the heat flux, and we gave that sum's delta function a Gaussian's standard deviation of 0.44 meV, which is four spacings of the lower half of the modes. The modes have Bose–Einstein statistics, and the structure is frozen at every temperature. Anharmonicity, the long free paths of sound waves, any electrons' heat and a film's interfaces are left out.", "known_error": "It usually reads low, and it failed its check on changes. For about 35 chalcogenide glasses and films at room temperature, it gave a median of about 0.75 of the measured value, and 0.6 to 1.15 for eight in ten. Most bulk selenides read about 0.7, as did Ge₂Sb₂Te₅, the best-measured film, while one laboratory's films and two Te-rich glasses mostly read high. It followed the changes among bulk Ge–Ga–Se glasses, but among like tellurides it did worse than assuming none. Other temperatures are unchecked, and many such glasses soften or crystallise below 600 K.", "at_300_k_w_per_m_k": 0.179, "along_x_y_and_z_at_300_k_w_per_m_k": [0.16, 0.19, 0.187], "by_temperature_w_per_m_k": {"100 K": 0.151, "150 K": 0.166, "200 K": 0.173, "250 K": 0.177, "300 K": 0.179, "400 K": 0.182, "500 K": 0.183, "600 K": 0.183}}, "run_times": ["r²SCAN+rVV10 relaxation, perturbation theory with a field and Allen–Feldman sums in our DFT code (103 atoms): 681 s on 16 vCPUs (AMD EPYC)."]}